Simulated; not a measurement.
{"formula": "CsAlP2TeS6", "space_group": "C2", "property": "refractive index and optical absorption", "method": {"name": "r²SCAN+rVV10 by independent particles, moved to HSE06's gap, without excitons, local fields, phonons or spin–orbit coupling", "program": "dft", "known_error": "In our tests on 54 crystals with direct gaps over 1.2 eV, it missed the refractive index measured below the gap by 3% on average, while Abbe numbers were about a quarter too high, and absorption near the edge was often only half the measured."}, "notes": ["Local fields, which are strong in a molecule or a molecular ion, would lower the index most along its bonds, and can halve the birefringence. If p, d or f levels of Te form a band edge, spin–orbit coupling mixes them, which can brighten a weak or forbidden transition, though not one that parity forbids, and can shrink the spread between polarisations.", "The onsets share the error of HSE06's gap. In our tests on 150 semiconductors to which it gave 1 to 4 eV, HSE06 missed the measured gap by 0.3 eV on average, and was up to about 1 eV too narrow in ionic ones.", "Coordinates of k are in the reciprocal axes of the conventional cell.", "The remaining notes are on the crystal's structure and ground state.", "The gap in r²SCAN+rVV10 is typically 20 to 30% too narrow, by our tests."], "caution": "Some of these results are doubtful; see the notes after them.", "values": {"refractive_index_at_long_wavelengths": 2.27, "electronic_permittivity": 5.16, "refractive_index_at_589_nm": 2.42, "refractive_index_at_589_nm_by_polarisation": {"at 3° from c": 2.15, "nearly perpendicular to the bc plane": 2.54, "along b": 2.54}, "birefringence_at_long_wavelengths": 0.277, "birefringence_at_589_nm": 0.386, "abbe_number": 10, "onset_of_direct_absorption_at_1_per_μm_eV": 3.08, "onset_above_band_gap_eV": 0.21, "onset_of_direct_absorption_at_10_per_μm_eV": 3.22, "direct_absorption_at_589_nm_per_μm": 0, "efficiency_of_an_ideal_solar_cell_0.5_μm_thick_by_direct_absorption_percent": 3.3}, "structure": {"cell": {"a": 8.977, "b": 9.474, "c": 7.196, "beta": 96.81}, "sites": [["Cs", "2a", 0, 0, 0], ["Al", "2b", 0, 0.6297, 0.5], ["P", "4c", 0.2101, 0.2783, 0.5756], ["Te", "2b", 0, 0.1072, 0.5], ["S", "4c", 0.1445, 0.4559, 0.7008], ["S", "4c", 0.1483, 0.6606, 0.2421], ["S", "4c", 0.1769, 0.8026, 0.6512]], "relaxed_in": "r²SCAN+rVV10", "starting_structure": "a calculated one from the Open Quantum Materials Database"}, "ground_state": {"method": "r²SCAN+rVV10", "program": "dft", "energy_above_hull_meV_per_atom": 53, "magnetic_order": "none"}, "notes_on_the_results": {"notes": ["Every transition is moved up by 0.65 eV, which makes the least direct gap 3.08 eV, as in HSE06. The band gap in HSE06 is 2.88 eV, and without phonons nothing is absorbed between the two.", "The transition across r²SCAN+rVV10's least direct gap, at a point near k = (0.15, 0.54, −0.1), is weak: its Kane energy 2|p|²/m is 0.31 eV, as a mean over polarisations. The first transition at that point whose mean Kane energy is 1 eV or more lies 1.93 eV higher.", "Some polarisation reaches 1 per μm at 3.08 eV, and at 3.23 eV all of them do, a spread of 0.15 eV. The first polarisation lies along b and the last nearly perpendicular to the ab plane, 90° apart.", "Up to 10 eV, the mean ε₂, smoothed by 0.1 eV, has peaks of 4.2 at 3.5 eV, 3.8 at 4.1 eV, 4.9 at 5.8 eV and 7.7 at 8.5 eV.", "Sunlight (AM1.5G) offers 2.6 mA/cm² above the band gap of 2.88 eV, of which a film 500 nm thick on a mirror, with no reflection at its front, absorbs 1.4 by direct transitions. With only the radiative loss of a perfect absorber with that gap, a film's efficiency would be 3.3%.", "Spin–orbit coupling, which is left out, narrows the least direct gap by 0.08 eV, and may move the onsets by as much."]}, "run_times": {"this_property": ["HSE06 single point with band energies (11 atoms, 45 k-points, bands at 10 k-points): 29 s on 16 vCPUs (Intel Xeon).", "r²SCAN+rVV10 single point with independent-particle optics (11 atoms, 60 k-points, 30-point k-mesh for the optics, 92 bands, k·p interpolation between the k-points): 83 s on 4 vCPUs (Intel Xeon).", "r²SCAN+rVV10 single point with independent-particle optics (11 atoms, 60 k-points, 1 k-point for the optics, 21 empty bands): 85 s on 4 vCPUs (Intel Xeon).", "Together these used 19 vCPU-minutes."]}}